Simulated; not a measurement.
{"formula": "P4O8", "space_group": "C2/c", "property": "relaxed structure and formation energy", "method": {"name": "r²SCAN+rVV10", "program": "dft", "known_error": "On crystals of molecules or chains in our tests, it missed measured formation enthalpies by 0.07 eV per atom and volumes by 3% on average. Its competing phases and elements may have used any of our builds. Put on one zero, their energies agreed within 0.13 meV per atom in nine of ten, but about one magnetic run in fifty ended in another state."}, "notes": ["A learned potential took the relaxation's first steps, and DFT finished it. No distortion of lower symmetry was looked for, except any that an order of spins or orbitals brings, so the crystal may be unstable against one.", "The hull is built from a list of measured and predicted phases of these elements, in the same method. Most of those were relaxed by a learned potential and then loosely by DFT, which in a few left the potential's cell as it was.", "The cohesive energy is relative to free atoms, and not to free molecules.", "A label such as P1 counts that element's sites, in the structure's order.", "The formation energy is relative to black P (measured enthalpies usually start from red P or else from white P, which lies higher) and O₂ molecules.", "In a crystal of molecules, the gap in r²SCAN+rVV10 was typically 35 to 45% narrower than by G₀W₀ in our tests."], "values": {"formation_energy_eV_per_atom": -1.944, "energy_above_hull_meV_per_atom": 75, "cohesive_energy_eV_per_atom": 5.03, "band_gap_eV": 4.58, "gap_is_direct": false, "least_direct_gap_eV": 4.6, "density_g_per_cm3": 2.64, "volume_Å3_per_atom": 13.2, "magnetic_order": "none", "dimensions_of_bonding": 0, "is_polar": false, "nearest_neighbours_Å": {"P–O": 1.45}, "neighbours": {"P1": "3 O (1 at 1.63 and 2 at 1.69 Å)", "P2": "4 O (1 at 1.45, 2 at 1.58 and 1 at 1.61 Å)", "O1, O2, O3 and O4": "2 P at 1.58 to 1.69 Å (121 to 131° apart)", "O5": "1 P at 1.45 Å"}, "lowest_mixture_of_other_formulas": [{"formula": "P2O5", "space_group": "Pnma", "share_of_atoms": 0.933, "formation_energy_eV_per_atom": -2.163, "structure_is_from": "the Materials Project"}, {"formula": "P", "share_of_atoms": 0.067}], "energy_above_that_mixture_meV_per_atom": 75}, "measured": ["Measured on P2O4 (phase not stated): density 2.54 g/cm³ (294 K, orthorhombic).", "Measured on PO2 (phase not stated): density 2.54 g/cm³ (single crystal, 296 K)."], "structure": {"cell": {"a": 9.566, "b": 10.094, "c": 6.623, "beta": 97.73}, "sites": [["P", "8f", 0.0375, 0.1822, 0.04], ["P", "8f", 0.1438, 0.3862, 0.3281], ["O", "4e", 0, 0.115, 0.25], ["O", "4e", 0, 0.4654, 0.25], ["O", "8f", 0.0971, 0.2924, 0.4984], ["O", "8f", 0.1607, 0.2905, 0.1444], ["O", "8f", 0.2383, 0.0271, 0.6055]], "relaxed_in": "r²SCAN+rVV10", "before_relaxation": {"source": "a calculated one from the Materials Project", "space_group": "C2/c", "cell": {"a": 9.622, "b": 10.085, "c": 6.954, "beta": 97.3}, "sites": [["P", "8f", 0.0378, 0.1812, 0.0505], ["P", "8f", 0.1426, 0.385, 0.3235], ["O", "4e", 0, 0.1142, 0.25], ["O", "4e", 0, 0.4635, 0.25], ["O", "8f", 0.0952, 0.2911, 0.4848], ["O", "8f", 0.16, 0.2893, 0.1488], ["O", "8f", 0.2409, 0.0285, 0.6136]]}}, "notes_on_the_results": {"notes": ["Through its 3 O, P1 shares corners with 3 P (P–O–P 125 to 131°). Through its 4 O, P2 shares corners with 3 P (P–O–P 121 to 125°).", "The strongest bonds, judged by their lengths, form separate P₄O₈ groups, and the shortest contact between those is P–O at 2.85 Å.", "Another structure of this formula, one built by analogy in space group Pnma, whose strongest bonds, judged by their lengths, form layers, lies 66 meV per atom below the crystal. That structure has a formation energy of −2.010 eV per atom and 12.0 Å³ per atom, and is listed with 24 atoms in its primitive cell. On its own mesh of k-points, that structure's gap is 5.7 eV in r²SCAN+rVV10.", "No moments survive from a start with parallel spins.", "The band gap is indirect, from a point near k = (0.68, 0, −0.04) to Γ. The least direct gap lies at Γ. Here k is in the reciprocal axes of the conventional cell."]}, "run_times": {"relaxation_and_ground_state": ["r²SCAN+rVV10 single point (24 atoms, 30 k-points, spin-polarised): 17 s on 4 vCPUs (Intel Xeon 6975P-C).", "r²SCAN+rVV10 relaxation (24 atoms, 30 k-points, 10 steps): 32 s on 4 vCPUs (Intel Xeon Platinum 8375C).", "r²SCAN+rVV10 relaxation (24 atoms, 128 k-points, 2 steps): 8 s on 16 vCPUs (AMD EPYC).", "r²SCAN+rVV10 single point with band energies (24 atoms, 36 k-points, bands at 75 k-points): 3 s on one H100 GPU.", "r²SCAN+rVV10 single point with band energies (24 atoms, 36 k-points, bands at 11 k-points): 12 s on 4 vCPUs (AMD EPYC 9R45).", "Together these used 6.2 vCPU-minutes and 3 s of an H100."]}}